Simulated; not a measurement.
{"formula": "La8RuRh2Pt", "space_group": "P2/m", "property": "Mössbauer parameters", "of": {"nucleus": "99Ru"}, "method": {"name": "r²SCAN", "program": "dft", "known_error": "In our tests its isomer shifts missed 11 measured ones by 0.06 mm/s on average, of a range of 1.9."}, "notes": ["The parameters are for atoms at rest. Velocities are for the γ ray of 89.4 keV. The coupling is eQVzz, for the excited level's tabulated quadrupole moment Q of +231 mb (Stone, IAEA, INDC(NDS)-0833, 2021).", "The isomer shift is against Ru metal, from the density at the nucleus by a straight line that is fitted to the measured shifts of 11 sites. Four of those are complex ions, which we calculated in salts of our own choice. We haven't compared this nucleus's calculated couplings with measured ones.", "Spin–orbit coupling is left out, which can move the gradients at and beside Pt. In our tests it moved some heavy elements' by next to nothing, and Bi's in Bi₂Se₃ by over half."], "structure": {"cell": {"a": 6.802, "b": 8.594, "c": 6.838, "beta": 90.04}, "sites": [["La", "2m", 0.2758, 0, 0.6705], ["La", "2n", 0.2831, 0.5, 0.663], ["La", "4o", 0.2205, 0.2405, 0.1686], ["Ru", "1a", 0, 0, 0], ["Rh", "2l", 0.5, 0.2501, 0.5], ["Pt", "1b", 0, 0.5, 0]], "relaxed_in": "r²SCAN", "starting_structure": "a calculated one from the Alexandria database"}, "values": {"sites": {"Ru": {"isomer_shift_mm_per_s": 0.44, "quadrupole_coupling_mm_per_s": -0.39, "Vzz_1e21_V_per_m2": -5.03, "asymmetry": 0.48, "Vzz_axis": "towards a neighbouring La"}}}, "ground_state": {"method": "r²SCAN", "program": "dft", "energy_above_hull_meV_per_atom": 38, "magnetic_order": "none"}, "notes_on_the_results": {"notes": ["By Löwdin's projections, Ru's d orbitals hold 7.56 electrons, and dxy + dx²−y² − (dxz + dyz)/2 − dz² is +0.02, with z along the axis of Vzz. These counts move charge from anions to cations, so they compare only between sites with like neighbours, and to about 0.03 electron. A positive imbalance makes Vzz more positive, but uneven p orbitals, which aren't counted, often outweigh it."]}, "run_times": {"this_property": ["r²SCAN single point with electric field gradients, 2 runs (12 atoms): 18 s (200 k-points) and 27 s (490 k-points) on 16 vCPUs (AMD EPYC).", "r²SCAN single point (12 atoms, 200 k-points): 23 s on 16 vCPUs (AMD EPYC).", "Together these used 18 vCPU-minutes."]}}